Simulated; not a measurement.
{"step": "CH3CH2I* → C2H5* + I*", "face": "Ru(0001)", "about": "Part of a network of reactions for the thermal atomic layer deposition of Ru on itself. The slab was cut from the crystal at rev-vdW-DF2's lattice (a = 2.711, c = 4.276 Å), and is 6.4 Å thick, with its lowest 50% of atoms held. In rev-vdW-DF2's tests of this slab with Cl, CO and an adatom, a finer k-mesh than the energies' moved an energy of adsorption by up to 0.01 eV (0.5%), a wider cell (where the site was the same) by 0.01 eV (0.6%), and more held layers by 0.07 eV (3.3%), where the percentages are of those energies' mean size.", "method": "Plane-wave PAW DFT in our DFT code. rev-vdW-DF2 made the structures and vibrations, from starts that learned potentials proposed, and r²SCAN+rVV10, optB88-vdW and RPBE are single points on those structures. optB88-vdW is close kin to rev-vdW-DF2, so their agreement shows little, and RPBE has no dispersion, so it binds large fragments too weakly. A star marks what is adsorbed. Each fragment is alone in its cell on a clean face, where a film that grows is crowded and rough. Energies are electronic, with no zero-point energy unless they say so. The slab is Ru64, with its lowest 32 atoms held, in a cell of 1.02 nm² by 25 Å, with a dipole correction. Its k-mesh is 2×2 shifted for structures and 3×3 shifted for energies, which are extrapolated from a Gaussian smearing of 0.2 eV. Each energy had a search for lower electronic states. rev-vdW-DF2's also tested for a magnet, and the other methods have spin only where it found one. Wavenumbers are with the slab held still, so by the reduced mass the stretch of a bond to one of its atoms is too low, by up to about half where that atom is much the lighter. Reactants and products are each at their lowest found, and apart, from runs that aren't among those timed here. Free molecules and solids were relaxed in rev-vdW-DF2 too, in cells and meshes of their own, and each method has one cutoff for them and the slab. Atoms count as bonded within 1.22 times the sum of their covalent radii plus 0.1 Å, and hollows of different stacking aren't told apart.", "search": "The learned potential PET-MAD began 18 scans and 40 guesses with the bonds half made, and refined the lowest, which it also tried at 24 other places. Another learned potential climbed from 32 copies of the lowest tops. DFT tried 4 of the lowest paths, and a lower one may exist. Moves between sites and conformers are taken to be faster than the step. One calculator jumped between all these structures, which is the likely cause of any warning on its trajectory's energy.", "known_errors": ["Against 15 barriers of small molecules on Ru, Rh, Ir and NiAl, derived from measurements (three are those of functionals that match molecular beams, one of them RPBE), the mean absolute error was 0.41 eV (46% of the mean size) in rev-vdW-DF2, 0.50 (55%) in r²SCAN+rVV10, 0.35 (39%) in optB88-vdW and 0.16 (18%) in RPBE. On average rev-vdW-DF2 put the 7 from the gas 0.56 eV (77%) too low, the 5 splittings on the surface 0.29 eV (31%) too low and the 3 recombinations 0.28 eV (22%) too high. In rev-vdW-DF2, 29 differences between them of over 0.2 eV (0.87 on average) were 58% off, and 86% had the right sign. So rev-vdW-DF2 missed our pass mark (0.2 eV and 25%, with differences under 50% off and 85% right in sign). RPBE met it. Trends between faces are barely tested. No measured case had a halogen, a precursor or a large ligand, or was on Mo or a silicide.", "A random 162 steps were searched again on PET-MAD alone, about three times as hard and from another seed. In rev-vdW-DF2 its top was over 0.1 eV lower (about 14% of a typical barrier) in 24, and that much higher in 11. Only 10 of the lower ones were converged saddles that lead to the products, and those were at most 0.5 eV lower.", "As a test of the program alone, VASP made r²SCAN+rVV10 single points on the same structures for 1099 steps of smaller fragments without spin. Its barriers differed from our DFT code's by a mean 0.004 eV (0.6% of their mean size), and by at most 0.03."], "outcome": "The top is a saddle that was converged on DFT's forces, with a negative curvature along its mode. DFT relaxations from its two sides gave the structures before and after it. Those could stop at 0.05 eV/Å, so either may be a shelf and no true minimum.", "top_above_the_reactants_eV": {"rev-vdW-DF2": 0.1, "r²SCAN+rVV10": 0.13, "optB88-vdW": 0.11, "RPBE": 0.16, "range": "0.06 eV, 48% of their mean size (0.03 eV without RPBE)"}, "top_above_the_free_molecule_eV": {"rev-vdW-DF2": -1.33, "r²SCAN+rVV10": -1.51, "optB88-vdW": -1.28, "RPBE": -0.28, "range": "1.23 eV, 112% of their mean size (0.23 eV without RPBE)", "signs": "agree"}, "reaction_energy_eV": {"rev-vdW-DF2": -1.63, "r²SCAN+rVV10": -1.84, "optB88-vdW": -1.51, "RPBE": -1.32, "range": "0.52 eV, 33% of their mean size (0.33 eV without RPBE)", "signs": "agree"}, "rates": {"about": "By transition-state theory, at kT/h over the highest in free energy of the top and the two sides, with no tunnelling, diffusion or count of equivalent paths. Where two fragments meet, a constant is per site, and is to be multiplied by both coverages. The adsorbate's atoms vibrate harmonically on a rigid slab, with imaginary modes and those under 50 cm⁻¹ raised to that, which understates the entropy of what is loosely bound.", "°C": [200, 300, 400], "forward": {"rev-vdW-DF2_zero_point_change_to_the_top_eV": -0.09, "rev-vdW-DF2_prefactor_over_the_top_at_300_°C_per_s": "7.5e+12", "log10_rate_constant_per_s": {"rev-vdW-DF2": [12.6, 12.7, 12.8], "r²SCAN+rVV10": [12.3, 12.5, 12.6], "optB88-vdW": [12.6, 12.7, 12.7], "RPBE": [12.0, 12.2, 12.4], "range": [0.6, 0.5, 0.4], "range_without_RPBE": [0.3, 0.2, 0.2]}}, "backward": {"rev-vdW-DF2_zero_point_change_to_the_top_eV": -0.03, "rev-vdW-DF2_prefactor_over_the_top_at_300_°C_per_s": "4.8e+13", "log10_rate_constant_per_s": {"rev-vdW-DF2": [-4.6, -1.3, 1.0], "r²SCAN+rVV10": [-7.1, -3.4, -0.8], "optB88-vdW": [-3.4, -0.3, 1.8], "RPBE": [-1.9, 0.9, 2.8], "range": [5.2, 4.3, 3.6], "range_without_RPBE": [3.7, 3.1, 2.6]}}, "from_the_gas": {"about": "Of an ideal gas that is trapped at every collision, and then either leaves or takes this step, on 15 sites a nm².", "collisions_per_site_and_s_at_10_Pa": [6500.0, 5900.0, 5400.0], "log10_chance_per_collision": {"rev-vdW-DF2": [0.0, 0.0, 0.0], "r²SCAN+rVV10": [0.0, 0.0, 0.0], "optB88-vdW": [0.0, 0.0, 0.0], "RPBE": [-0.3, -0.6, -0.8], "range": [0.3, 0.6, 0.8], "range_without_RPBE": [0.0, 0.0, 0.0]}}}, "in_rev-vdW-DF2": {"apart": {"CH3CH2I*": "I to 3 Ru", "C2H5*": "C to 3 Ru; H to 1 Ru (×2)", "I*": "I to 3 Ru"}, "along_the_path": {"before": {"eV_against_the_top_on_the_structures_mesh": -0.04, "parting_C5–I8_Å": 2.35, "bonded": "I to 3 Ru"}, "top": {"eV_against_the_top_on_the_structures_mesh": 0.0, "parting_C5–I8_Å": 2.59, "bonded": "I to 3 Ru"}, "after": {"eV_against_the_top_on_the_structures_mesh": -0.91, "parting_C5–I8_Å": 3.71, "bonded": "H to 3 Ru; I to 3 Ru"}}, "at_the_top": {"bonds_to_the_slab_Å": {"I8–Ru(s)": [2.72, 2.72, 2.84]}, "own_bonds_Å": {"C1–H2": 1.1, "C1–H3": 1.1, "C1–H4": 1.17, "C1–C5": 1.46, "C5–H6": 1.09, "C5–H7": 1.09, "C5–I8": 2.59}, "bader_charge_e": 0.01, "bader_charges_e": {"C1": 0.01, "H2": 0.03, "H3": 0.04, "H4": -0.02, "C5": -0.1, "H6": 0.04, "H7": 0.04, "I8": -0.01}, "work_function_eV": {"clean": 5.3, "with_it": 4.37}, "d_band_centre_of_the_bonded_atoms_when_clean_eV": -1.46, "largest_move_of_a_slab_atom_Å": 0.04, "wavenumbers_cm-1": "97i 40 57 62 73 94 123 216 280 618 812 850 941 1073 1144 1215 1312 1400 1435 2167 2971 3040 3045 3132", "structure_Å": "C1 0.00 0.00 3.17; H2 -0.06 -1.09 3.15; H3 1.01 0.33 3.44; H4 -0.03 0.31 2.04; C5 -1.06 0.65 3.93; H6 -1.81 0.04 4.42; H7 -0.85 1.60 4.42; I8 -2.78 1.65 2.28; Ru(s) -1.51 2.50 0.02; Ru(s) -2.87 0.13 0.02; Ru(s) -4.26 2.51 0.01"}}, "notes": ["Past the top further bonds part, to give C2H4* + H* + I*, so the path doesn't end at the equation's products, and any backward rate follows only from detailed balance.", "No barrier was sought between the gas and its adsorbed state."], "run_times": ["a search for a fragment's poses with the learned potential PET-MAD (72 atoms): 176 s on 16 vCPUs (AMD EPYC).", "a search for a step's saddles with the learned potential PET-MAD (72 atoms): 1,967 s on 16 vCPUs (AMD EPYC).", "rev-vdW-DF2 search for a saddle and its ends in our DFT code, with the learned potential PET-MAD choosing the steps, 2 runs (72 atoms): 448 to 1,129 s each on 16 vCPUs (AMD EPYC).", "rev-vdW-DF2 relaxation of a slab in our DFT code (64 atoms): 29 s on 16 vCPUs (AMD EPYC).", "rev-vdW-DF2 single point on a slab in our DFT code, with a search for lower electronic states, 3 runs (64 to 72 atoms): 18 to 342 s each on 16 vCPUs (AMD EPYC).", "r²SCAN+rVV10 single point on a slab in our DFT code, with a search for lower electronic states, 2 runs (64 to 72 atoms): 115 to 207 s each on 16 vCPUs (AMD EPYC).", "optB88-vdW single point on a slab in our DFT code, with a search for lower electronic states, 2 runs (64 to 72 atoms): 35 to 92 s each on 16 vCPUs (AMD EPYC).", "RPBE single point on a slab in our DFT code, with a search for lower electronic states, 2 runs (64 to 72 atoms): 31 to 62 s each on 16 vCPUs (AMD EPYC).", "searches for saddles and their ends with a learned potential, and not DFT (72 atoms): 7 s on one shared H100.", "rev-vdW-DF2 force constants of an adsorbate by finite differences in our DFT code, 2 runs (72 atoms): 547 to 566 s each on 16 vCPUs (AMD EPYC)."]}